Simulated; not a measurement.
{"formula": "TiSnO3", "space_group": "P4mm", "property": "spin–orbit splittings at the band edges", "method": {"name": "r²SCAN with spin–orbit coupling", "program": "dft", "known_error": "In our tests on 11 semiconductors with no atom heavier than tellurium, r²SCAN's split-off energies were typically 5% under the measured ones (in Carrier and Wei, arXiv:cond-mat/0403409), while its gaps are usually too narrow, and its spin splittings have had only one test against measurement (Sakano et al., arXiv:1205.3005)."}, "notes": ["The bands, and so the gap, were made self-consistent with spin–orbit coupling, with no atom moved.", "The remaining notes are on the crystal's structure and ground state.", "The gap in r²SCAN is typically 20 to 30% too narrow, by our tests."], "caution": "Some of these results are doubtful; see the notes after them.", "structure": {"cell": {"a": 3.805, "c": 4.579}, "sites": [["Ti", "1a", 0, 0, 0], ["Sn", "1b", 0.5, 0.5, 0.4241], ["O", "1a", 0, 0, 0.6272], ["O", "2c", 0.5, 0, 0.1272]], "relaxed_in": "r²SCAN", "starting_structure": "a calculated one from the Alexandria database"}, "values": {"r²SCAN_gap_without_the_coupling_eV": 1.25, "r²SCAN_gap_with_the_coupling_eV": 1.24, "valence_top_at": "X", "conduction_bottom_at": "Γ", "valence_spin_splitting_meV": 0, "valence_spin_splitting_coefficient_α_eV_Å": 0.15, "conduction_spin_splitting_meV": 0, "conduction_spin_splitting_coefficient_α_eV_Å": "under 0.05"}, "measured": ["Measured on TiSnO3 (R-3): band gap 1.82 eV (powder, diffuse reflectance)."], "ground_state": {"method": "r²SCAN", "program": "dft", "energy_above_hull_meV_per_atom": 94, "magnetic_order": "none"}, "notes_on_the_results": {"notes": ["r²SCAN's gap with the coupling, 1.24 eV, is well under HSE06's with spin–orbit coupling, 2.13, which can make the spin splittings many times too large.", "Without the coupling, neither edge is a threefold level that lies clear of the other bands, so no split-off energy is given.", "Spins at the valence edge: the band's two branches lie within 1 meV of each other. Near X they part by 2αk, with a linear coefficient α of 0.15 eV Å along [1 0 0], 0.07 along [0 1 0], and next to nothing at right angles to both. The spins circle round the point at right angles to k, in Rashba's pattern. Their component along any one axis makes up at most 82% of their squared length, with each direction of k weighted by its splitting squared. The points that are equivalent to it, or nearly, have other axes, and over them all the share is 50%. Rashba's pattern makes up 88% of the spins' squared length, with the same weights.", "Spins at the conduction edge: the band's two branches lie within 1 meV of each other. Near Γ they have no splitting that is linear in k, or one with a coefficient under 0.05 eV Å.", "The remaining notes are on the crystal's structure and ground state.", "Another structure of this formula, one from the Materials Project in space group R-3, lies 83 meV per atom below the crystal."]}, "run_times": {"this_property": ["r²SCAN+SOC single point with band energies (5 atoms, 150 k-points, with a search for the band edges over many further k-points): 14 s on 4 vCPUs (AMD EPYC)."]}}